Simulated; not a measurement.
{"formula": "La2AuGa", "space_group": "Amm2", "property": "orbital make-up of the electronic states", "method": {"name": "r²SCAN, with Löwdin's projections of the states", "program": "our DFT code", "known_error": "In our tests on 61 crystals, our DFT code and VASP agreed within 0.05 eV on a centre and 1 point on a share nine times in ten, but another choice of orbitals often changes a share by 10 to 60% of itself, and typically moves a centre by 0.1 eV, or by 0.3 for an early metal's d and 0.7 for a metal's p."}, "notes": ["Our DFT code projects the states on free atoms' orbitals, made orthogonal by Löwdin's method, and our own script averages over energy, so counts and shares are approximate.", "A shell's centre is the mean energy of the middle 80% of its filled states, over all its element's atoms, and its marks are the means around their 10% and 90% points. Its count includes its share of the bonds, so a formally empty shell has one too.", "Energies are from the Fermi level, and states are counted down to −12 eV, or −17 for La 5d, Ga 4s and Ga 4p. A shell may have gaps between its marks, so its centre is a mean and needn't be a level. Weight in a distant band can pull a mark far out, and the centre too.", "Densities of states are of both spins, and are converged to about 5%, except beside narrow peaks and in dips. Those at the Fermi level are averaged over about 0.1 eV, so beside a steep edge they take in its tail.", "The rest of the states lies in shells that aren't named, such as most elements' outer s, or in no orbital, as between the atoms. Most metals' empty p shells aren't projected on, so their neighbours' counts and shares take in part of that weight.", "The d shell of La is wide enough to take in part of the neighbours' states, so its weight in the filled states and at the Fermi level can be too high.", "The f shell of La is empty in the free atom, so its count is mixed in from other states, and its weight in the filled states and at the Fermi level depends much on the projection.", "These states are calculated without spin–orbit coupling, which would split Au 5d."], "caution": "The crystal's structure or ground state is in some doubt; see the notes after the results.", "values": {"filled_shells": {"La 5d": {"electrons_per_atom": 2.1, "centre_eV": -1.87, "lower_mark_eV": -5.6, "upper_mark_eV": -0.2}, "La 4f": {"electrons_per_atom": 0.1, "centre_eV": -1.45, "lower_mark_eV": -5.0, "upper_mark_eV": -0.1}, "Au 5d": {"electrons_per_atom": 9.5, "centre_eV": -4.99, "lower_mark_eV": -5.4, "upper_mark_eV": -4.5}, "Ga 4s": {"electrons_per_atom": 1.2, "centre_eV": -5.83, "lower_mark_eV": -6.9, "upper_mark_eV": -3.2}, "Ga 4p": {"electrons_per_atom": 2.3, "centre_eV": -1.32, "lower_mark_eV": -4.4, "upper_mark_eV": -0.2}}, "states_at_the_fermi_level_per_eV_per_atom": 0.79, "mean_states_per_eV_per_atom_in_ranges_from_the_fermi_level": {"−1.5 to 0 eV": 0.84, "−0.3 to 0 eV": 0.88, "0 to 0.3 eV": 0.85, "0 to 1.5 eV": 0.99}, "shares_at_the_fermi_level_percent": {"La 5d": 56, "Ga 4p": 23, "La 4f": 7, "Au 5d": 2, "Ga 4s": 1, "the rest": 11}, "states_at_the_fermi_level_per_eV_per_atom_of_its_element": {"La 5d": 0.89, "La 4f": 0.1, "Au 5d": 0.069, "Ga 4s": 0.017, "Ga 4p": 0.74}}, "structure": {"cell": {"a": 4.606, "b": 4.205, "c": 11.553}, "sites": [["La", "2a", 0, 0, 0], ["La", "2b", 0.5, 0, 0.2765], ["Au", "2a", 0, 0, 0.7164], ["Ga", "2b", 0.5, 0, 0.5619]], "relaxed_in": "r²SCAN", "starting_structure": "a calculated one from the Open Quantum Materials Database"}, "ground_state": {"method": "r²SCAN", "program": "our DFT code", "energy_above_hull_meV_per_atom": 52, "magnetic_order": "ferromagnetic", "kind_of_order_is_decided_in_this_method": false}, "notes_on_the_results": {"notes": ["Within 1.5 eV of the Fermi level the density of states, per eV and atom and averaged over about 0.1 eV, is highest (1.65) at +0.60 eV. It stays above half of that from +0.08 to +1.08 eV. Within 1.5 eV of the Fermi level it is lowest (0.51) at the lower end of that range.", "The remaining notes are on the crystal's structure and ground state.", "The magnetic order is undecided, since a rougher run with opposed spins, which are slight within the atomic spheres, ended near or below parallel spins and wasn't followed up. DFT often gives a metal weak moments that the real one lacks, so this one's may not be real."]}, "run_times": {"this_property": ["Our DFT code, r²SCAN single point with density of states, 2 runs (4 atoms, 4,046-point k-mesh for the density of states, spin-polarised): 1.9 min (648 k-points) and 3.0 min (2,352 k-points) on 16 vCPUs (AMD EPYC)."]}}